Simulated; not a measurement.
{"formula": "Sr2Ga2O5", "space_group": "Pbca", "property": "large polarons", "method": {"name": "r²SCAN, by Fröhlich's model and Feynman's solution of it, from the band masses, the Born charges and the vibrations at Γ", "program": "dft", "known_error": "In our tests on six simple semiconductors and halides, the electrons' coupling lay within 20% of the value that follows from measurements in five (listed by Devreese, arXiv:cond-mat/0004497) and was half of it in CuCl (whose measured phonon we took from memory), and holes, edges of d or f bands and compounds of Pb, Bi or Po weren't tested."}, "notes": ["Masses are in electron masses, at the polar phonons' energy from each band edge, and α is the Fröhlich coupling. The model leaves out short-range forces, which can trap a carrier whatever its α.", "The remaining notes are on the crystal's structure and ground state.", "The measured crystal that matches it was made under high pressure, and may be only metastable at normal pressure.", "The gap in r²SCAN is typically 20 to 30% too narrow, by our tests."], "values": {"electron_frohlich_coupling": 2.13, "electron_polaron_binding_meV": 115, "electron_polaron_mass_m_e": 0.57, "hole_frohlich_coupling": 8.44, "hole_polaron_binding_meV": null, "hole_polaron_mass_m_e": null, "mean_longitudinal_polar_phonon_meV": 52}, "structure": {"cell": {"a": 9.647, "b": 10.71, "c": 9.982}, "sites": [["Sr", "8c", 0.0061, 0.2489, 0.0056], ["Sr", "8c", 0.2487, 0.2275, 0.2458], ["Ga", "8c", 0.0378, 0.0303, 0.7361], ["Ga", "8c", 0.2329, 0.5046, 0.9659], ["O", "8c", 0.0106, 0.6925, 0.7334], ["O", "8c", 0.0903, 0.0617, 0.3588], ["O", "8c", 0.1086, 0.5606, 0.3808], ["O", "8c", 0.1927, 0.068, 0.628], ["O", "8c", 0.2434, 0.6742, 0.9869]], "relaxed_in": "r²SCAN", "starting_structure": "a measured one from the Crystallography Open Database"}, "ground_state": {"method": "r²SCAN", "program": "dft", "energy_above_hull_meV_per_atom": 0, "magnetic_order": "none"}, "notes_on_the_results": {"notes": ["ε∞ is 3.35 and ε₀ is 11.2, and 1/ε∞ − 1/ε₀, as a mean over directions, is 0.209. The longitudinal polar modes that screen most lie between 22 and 91 meV. One mean stands for them only roughly.", "Electrons, at Γ: the conductivity mass is 0.37, and α uses ⟨√m⟩² = 0.37. Summed over the polar modes, α is 2.13, and with a mean phonon of 52 meV the length √(ħ/2mω) is 14.0 Å. The polaron is bound by 115 meV, and its mass is 0.57.", "Holes, at Γ: the conductivity mass is 5.6, and α uses ⟨√m⟩² = 5.7, over 3 bands. Summed over the polar modes, α is 8.44, and with a mean phonon of 52 meV the length √(ħ/2mω) is 3.6 Å. The polaron is bound by 543 meV, and its mass is 420. With the band's anisotropy, the coupling adds to the polaron's mass, to first order, as α = 11.79 would in a round band. The bands' mixing, which is left out, would make the polaron heavier. By direction and band, the masses run from about 1.7 to 44 or more, so one mass stands for them only roughly. The polaron's binding and mass count as no value, since so strongly coupled a carrier may well trap itself and hop, which a large polaron's model doesn't describe.", "Each band within 0.12 eV of an edge is calculated out to 0.4 Å⁻¹ from it, and interpolated smoothly between the calculated directions. The conductivity mass is from the carriers' mean squared speed in those bands, by Boltzmann's weights. Their kT is set to two fifths of the phonons' energy, so that a parabolic band's current would be carried at that energy.", "For the coupling and the range of masses, a band is taken as a parabola in each direction, which understates α and the polaron's mass where it flattens further out. Where it doesn't reach the phonons' energy, the parabola is fitted where it comes nearest to that, and is rough. In the coupling, a split-off band counts by its Boltzmann factor at 300 K, or is left out if it's over 0.04 eV away and flat in some direction. A polaron's mass is the conductivity mass times the factor that Feynman's whole solution gives for the ellipsoid that best fits its band."]}, "run_times": {"this_property": ["r²SCAN DFPT Γ-point phonons, permittivity and Born charges with their ground state (72 atoms, 3×3×3 k-mesh, further k-points of its own for the field's response): 13 min on 16 vCPUs (AMD EPYC).", "r²SCAN single point with band energies (72 atoms, 3×3×3 k-mesh, bands at 56 k-points): 80 s on 16 vCPUs (AMD EPYC).", "Together these used 3.9 vCPU-hours."]}}